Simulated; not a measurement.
{"formula": "YScO3", "space_group": "Pnma", "property": "Raman spectrum", "method": {"name": "harmonic modes at Γ, from force constants, Born charges and Raman tensors by perturbation theory in r²SCAN, with Placzek's formula for a powder's areas at 532 nm and 300 K, off resonance", "program": "The DFT code, with our own scripts for the modes, their symmetries and their areas", "known_error": "In our tests on 40 insulators, half of 110 measured Raman lines were met within 1.4%, and nine in ten within 7%; the line of largest area was the one that is measured strongest in 8 of 10 crystals (whose spectra we took from memory), and no efficiency was set against a measured one."}, "notes": ["Strongest means of largest area. Widths aren't calculated, and a narrow line may stand taller.", "Only a few kinds of bond are examined in naming a mode's motion, so it may also stretch others.", "The remaining notes are on the crystal's structure and ground state.", "The gap in r²SCAN is typically 20 to 30% too narrow, by our tests."], "caution": "Some of these results are doubtful; see the notes after them.", "structure": {"cell": {"a": 5.712, "b": 7.911, "c": 5.421}, "sites": [["Y", "4c", 0.0631, 0.25, 0.4803], ["Sc", "4a", 0, 0, 0], ["O", "4c", 0.4433, 0.25, 0.6292], ["O", "8d", 0.1939, 0.5677, 0.691]], "relaxed_in": "r²SCAN", "starting_structure": "a calculated one from the Materials Project"}, "values": {"lines_allowed_by_symmetry": 24, "strongest_line_cm-1": 449, "strongest_line_percent_of_area": 13, "strongest_line_efficiency_1e-9_per_cm_per_sr": 45, "total_efficiency_1e-9_per_cm_per_sr": 340, "lines": [{"frequency_cm-1": 127, "symmetry": "B3g", "area_percent_of_strongest": 10, "kinetic_energy_and_motion": "Y 79%, O 21%"}, {"frequency_cm-1": 140, "symmetry": "B1g", "area_percent_of_strongest": 2, "kinetic_energy_and_motion": "Y 54%, O 46%"}, {"frequency_cm-1": 146, "symmetry": "Ag", "area_percent_of_strongest": 8, "kinetic_energy_and_motion": "Y 88%"}, {"frequency_cm-1": 151, "symmetry": "B2g", "area_percent_of_strongest": "<1", "kinetic_energy_and_motion": "Y 95%"}, {"frequency_cm-1": 158, "symmetry": "Ag", "area_percent_of_strongest": 7, "kinetic_energy_and_motion": "Y 66%, O 34%"}, {"frequency_cm-1": 210, "symmetry": "B2g", "area_percent_of_strongest": 64, "kinetic_energy_and_motion": "Y 94%"}, {"frequency_cm-1": 235, "symmetry": "B1g", "area_percent_of_strongest": 69, "kinetic_energy_and_motion": "O 68%, Y 32%"}, {"frequency_cm-1": 270, "symmetry": "Ag", "area_percent_of_strongest": 59, "kinetic_energy_and_motion": "O 59%, Y 41%"}, {"frequency_cm-1": 307, "symmetry": "B3g", "area_percent_of_strongest": 5, "kinetic_energy_and_motion": "O 79%, Y 21%"}, {"frequency_cm-1": 314, "symmetry": "B2g", "area_percent_of_strongest": 23, "kinetic_energy_and_motion": "O 93%"}, {"frequency_cm-1": 325, "symmetry": "Ag", "area_percent_of_strongest": 69, "kinetic_energy_and_motion": "O 99%"}, {"frequency_cm-1": 353, "symmetry": "B2g", "area_percent_of_strongest": 16, "kinetic_energy_and_motion": "O 97%"}, {"frequency_cm-1": 380, "symmetry": "B1g", "area_percent_of_strongest": 30, "kinetic_energy_and_motion": "O 92%"}, {"frequency_cm-1": 437, "symmetry": "Ag", "area_percent_of_strongest": 55, "kinetic_energy_and_motion": "O 98%"}, {"frequency_cm-1": 449, "symmetry": "B3g", "area_percent_of_strongest": 100, "kinetic_energy_and_motion": "O 100%"}, {"frequency_cm-1": 459, "symmetry": "Ag", "area_percent_of_strongest": 98, "kinetic_energy_and_motion": "O 100%"}, {"frequency_cm-1": 468, "symmetry": "B3g", "area_percent_of_strongest": 31, "kinetic_energy_and_motion": "O 100%; stretches Sc–O"}, {"frequency_cm-1": 473, "symmetry": "B2g", "area_percent_of_strongest": 47, "kinetic_energy_and_motion": "O 99%"}, {"frequency_cm-1": 491, "symmetry": "B1g", "area_percent_of_strongest": 23, "kinetic_energy_and_motion": "O 100%; stretches Sc–O"}, {"frequency_cm-1": 508, "symmetry": "Ag", "area_percent_of_strongest": 40, "kinetic_energy_and_motion": "O 100%; stretches Sc–O"}, {"frequency_cm-1": 541, "symmetry": "B2g", "area_percent_of_strongest": 5, "kinetic_energy_and_motion": "O 100%"}, {"frequency_cm-1": 612, "symmetry": "B1g", "area_percent_of_strongest": "<1", "kinetic_energy_and_motion": "O 94%; stretches Sc–O"}, {"frequency_cm-1": 664, "symmetry": "B2g", "area_percent_of_strongest": "<1", "kinetic_energy_and_motion": "O 100%; stretches Sc–O"}, {"frequency_cm-1": 667, "symmetry": "B3g", "area_percent_of_strongest": 2, "kinetic_energy_and_motion": "O 100%; stretches Sc–O"}], "optical_modes_by_where_symmetry_allows_them": {"Raman": "7Ag + 5B1g + 7B2g + 5B3g", "infrared": "9B1u + 7B2u + 9B3u", "neither Raman nor infrared": "8Au"}, "mean_electronic_permittivity": 4.35}, "ground_state": {"method": "r²SCAN", "program": "dft", "energy_above_hull_meV_per_atom": 15, "magnetic_order": "none"}, "notes_on_the_results": {"notes": ["The line at 459 cm⁻¹ is 98% as strong as the strongest, so a small error could make them change places.", "In the vibration at 449 cm⁻¹, with the largest move of an atom taken as 0.1 Å, the first-order changes of length include −0.07 to +0.07 Å for Sc–O (2.08 to 2.12 Å long, and changing most at 2.12) and −0.10 to +0.10 Å for Y–O (2.22 to 2.54 Å long, and changing most at 2.26).", "A separate calculation of its harmonic spectrum, by frozen waves, found no imaginary mode at its own wavevectors."]}, "run_times": {"this_property": ["r²SCAN DFPT Γ-point phonons, permittivity and Born charges with their ground state (20 atoms, 36 k-points, further k-points of its own for the field's response): 38 s on 16 vCPUs (AMD EPYC).", "r²SCAN DFPT Raman tensors and χ⁽²⁾ with their ground state (20 atoms, 18 k-points, 48-point k-mesh for the density and further k-points of its own for the field's response): 47 s on 16 vCPUs (AMD EPYC).", "Together these used 23 vCPU-minutes."]}}